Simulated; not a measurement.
{"material": "amorphous Sb₄₃Ge₁₁Se₂₅Te₂₁", "family": "infrared chalcogenide glasses", "design": {"base": "Sb", "second": "Te", "second_percent": 21, "third": "Se", "third_percent": 25, "fourth": "Ge", "fourth_percent": 11}, "nominal_atomic_percent": {"Ge": 11.0, "Sb": 43.0, "Se": 25.0, "Te": 21.0}, "method": "A learned potential (a NEP) cooled 6 melts of about 100 atoms (starting temperature 1200 K) at 0.7 to 6.3 K/ps, under 0.3 GPa, and another, PET-MAD, annealed them. r²SCAN+rVV10 then relaxed each glass's atoms and volume at 0 K. The melts were cooled under a load, which was chosen to bring six trial glasses near their measured densities. So fast a quench leaves more disorder than a real glass has, and the composition may really crystallise or unmix. VASP then calculated the cells in r²SCAN+rVV10 at one k-point, without spin. A learned potential proposes how the ions follow a strain or a field, and directions in which it slides are pinned. That can leave one cell's modulus a fifth too high. The moduli are Voigt's averages, an upper bound. Neighbours are counted within 0.4 Å of the sum of their covalent radii but not across four-membered rings, and their means are over the atoms. The mean bond length averages each kind of bond's median. The formation energy is from the elements' crystals and molecules, with no correction. The electrons' responses are plain r²SCAN's. The spectrum is of independent electrons on a finer mesh, with the empty bands raised by HSE06's shift. Tauc's line is fitted where α is 100,000 to 400,000 per cm. The index is at 1550 nm, from that spectrum alone. The index leaves out the defects' absorption, below the Tauc gap or under 0.25 eV in r²SCAN. A nearly gapless cell's index can be a fifth from the others'.", "check_against_measurements": {"summary": "Against measurements on chalcogenide films and glasses, this method's mean error, and its root-mean-square error in a change, were: density 3% low and 4% (32 cases, and 1 with no value); Young's modulus 14% low and 20% (32 cases); index 7% high and 11% (18 cases); dielectric constant κ 4% high and 24% (8 cases, and 2 with no value); Tauc gap 22% low and 29% (27 cases). Over amorphous materials of all sorts, they were 1% high and 2% for 50 bond lengths, and 1% high and 13% for 53 coordination numbers. Between like materials the Tauc gap did no better than predicting no change. There were too few cases to judge dielectric constant κ. No formation energy or thermal conductivity was compared.", "properties": {"density": {"bar": "met", "least_change_taken_as_resolved": "10%"}, "Young's modulus": {"bar": "missed, with an error in a change of 20%, against a bar of 13% and 44% for predicting no change", "least_change_taken_as_resolved": "22%"}, "refractive index": {"bar": "missed, with an error in a change of 11%, against a bar of 3.5% and 22% for predicting no change", "least_change_taken_as_resolved": "13%"}, "mean bond length": {"bar": "missed, with an error in a change of 2.7% among films, against a bar of 2% and 22% for predicting no change", "least_change_taken_as_resolved": "4%"}, "mean coordination number": {"bar": "missed, with an error in a change of 13% (15% among films), against a bar of 10% and 69% for predicting no change", "least_change_taken_as_resolved": "17%"}}, "failed": {"Tauc gap, between like materials": "an error in a change of 29%, against a bar of 9% and 24% for predicting no change"}}, "remarks": ["Tauc's line is fitted to the cells' mean r²SCAN spectrum of independent electrons, raised by that much, where α is 100,000 to 400,000 cm⁻¹."], "density_g_per_cm3": {"mean": 5.597, "standard_error": 0.028, "cells": 6}, "youngs_modulus_gpa": {"mean": 24.469, "standard_error": 1.062, "cells": 6}, "refractive_index": {"mean": 4.537, "standard_error": 0.05, "cells": 4}, "static_dielectric_constant": {"mean": 34.042, "standard_error": 1.194, "cells": 3}, "tauc_gap_ev": {"mean": 0.715, "standard_error": 0.02, "cells": 4}, "mean_coordination": {"mean": 2.787, "standard_error": 0.02, "cells": 6}, "mean_bond_length_angstrom": {"mean": 2.743, "standard_error": 0.003, "cells": 6}, "formation_energy_ev_per_atom": {"mean": -0.036, "standard_error": 0.003, "cells": 6}, "neighbours": {"Ge": {"Ge": {"number": 0.303, "median_distance_angstrom": 2.499}, "Sb": {"number": 0.879, "median_distance_angstrom": 2.699}, "Se": {"number": 1.621, "median_distance_angstrom": 2.413}, "Te": {"number": 0.924, "median_distance_angstrom": 2.669}}, "Sb": {"Ge": {"number": 0.225, "median_distance_angstrom": 2.699}, "Sb": {"number": 1.264, "median_distance_angstrom": 2.918}, "Se": {"number": 0.818, "median_distance_angstrom": 2.657}, "Te": {"number": 0.868, "median_distance_angstrom": 2.897}}, "Se": {"Ge": {"number": 0.713, "median_distance_angstrom": 2.413}, "Sb": {"number": 1.407, "median_distance_angstrom": 2.657}}, "Te": {"Ge": {"number": 0.484, "median_distance_angstrom": 2.669}, "Sb": {"number": 1.778, "median_distance_angstrom": 2.897}, "Te": {"number": 0.032, "median_distance_angstrom": 2.945}}}, "spectrum": {"note": "Near and below the gap it includes the defect states that so fast a quench leaves.", "photon_energy_ev": [0.2, 0.7, 1.2, 1.7, 2.2, 2.7, 3.2, 3.7], "epsilon_2": [0.0, 0.447, 7.023, 14.006, 17.922, 19.105, 17.932, 15.835]}, "notes_on_the_results": {"remarks": ["1 of the 6 melts showed Bragg peaks at first, and ended amorphous only when cooled again, faster.", "Cell 1 gave no response to a field. Its Born charges missed their sum rule by over 0.1 e an atom, as a stalled run's can, and it is left out.", "HSE06's highest filled and lowest empty levels at Γ, which may be a defect's, lie 0.81, 0.82, 1.01, 0.87 eV apart in the cells. It puts the six levels on each side of the gap 0.29 eV further apart, on average, than r²SCAN does.", "The cells' own indices are 4.456, 4.638, 4.445, 4.608, and those cells' mean density is 5.617 g/cm³.", "These cells' mean spectrum absorbs at the index's wavelength (α is about 10,000 cm⁻¹), so that figure is the real part."]}, "run_times": ["melt and quench on a learned NEP in LAMMPS, and an anneal on PET-MAD-S 1.6, 6 runs (99 to 101 atoms): 1,425 to 1,758 s each on 4 vCPUs (AMD EPYC).", "r²SCAN+rVV10 relaxation in VASP, 6 runs (99 to 101 atoms): 644 to 1,970 s each on 16 vCPUs (AMD EPYC, Intel Xeon).", "r²SCAN response to a field in VASP, 4 runs (99 to 101 atoms): 1,475 to 4,212 s each on 16 vCPUs (Intel Xeon).", "r²SCAN+rVV10 elastic constants in VASP, 6 runs (99 to 101 atoms): 595 to 1,639 s each on 16 vCPUs (Intel Xeon).", "HSE06 levels in VASP, 4 runs (99 to 101 atoms): 138 to 314 s each on 16 vCPUs (AMD EPYC, Intel Xeon).", "r²SCAN optical spectrum in VASP, 4 runs (99 to 101 atoms): 391 to 851 s each on 16 vCPUs (AMD EPYC, Intel Xeon).", "r²SCAN+rVV10 force constants in VASP, 3 runs (99 to 101 atoms): 591 to 693 s each on 16 vCPUs (AMD EPYC)."]}